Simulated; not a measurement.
{"formula": "Cu", "space_group": "Fm-3m", "property": "dilute substitutional solute", "of": {"solute": "Ti"}, "method": {"name": "r²SCAN supercell, relaxed in a fixed cell and corrected for its strain", "program": "dft", "known_error": "In pure non-magnetic metals, plain r²SCAN missed 22 measured heats of solution by 0.13 eV on average and up to 0.5, 32 changes of volume by 0.6 Å³ and up to 3.8, with transition metals' the worst, and 18 bindings with a vacancy by 0.07 eV and up to 0.2, and all three heats at saturation were 0.3 to 0.7 eV too high."}, "notes": ["One atom of Ti took the place of one of Cu in a supercell of 64 atoms that repeats every 10.1 Å, and the atoms were relaxed in the fixed cell.", "No site between the atoms was calculated. Each relaxation kept its starting symmetry, so a lower form with less would have been missed. Zero-point motion and the entropy of vibrations are left out."], "caution": "The crystal's structure or ground state is in some doubt; see the notes after the results.", "values": {"replaces": "Cu", "heat_of_solution_from_its_element_eV": 0.36, "heat_of_solution_at_saturation_eV": 0.81, "change_of_volume_Å3_per_solute_atom": 5.3, "strongest_binding_with_a_neighbouring_vacancy_eV": 0.09}, "structure": {"cell": {"a": 3.577}, "sites": [["Cu", "4a", 0, 0, 0]], "relaxed_in": "r²SCAN", "starting_structure": "a measured one from the Crystallography Open Database"}, "ground_state": {"method": "r²SCAN", "program": "dft", "energy_above_hull_meV_per_atom": 0, "magnetic_order": "none"}, "notes_on_the_results": {"notes": ["Its heat of solution is 0.36 eV, counted from ω-Ti (space group P6/mmm, lower in r²SCAN than its usual form). At saturation the heat is 0.81 eV, with a chemical potential, counted from the element at 0 K, of −0.45 eV for Ti, in equilibrium with solid TiCu₄ from the Materials Project. The higher that is, the less dissolves.", "Relaxing moves the nearest atoms: 12 Cu by 0.04 Å outwards on average. By the cell's stress and the host's bulk modulus, each atom of Ti would swell the crystal by 5.3 Å³, or 46% of a mean atom's volume. For the fixed cell's strain, 0.01 eV has been taken off its energy there. The Ti has next to no moment.", "Its binding energy with a vacancy of Cu at 2.53 Å is 0.09 eV, so they attract. There the Ti moves 0.20 Å towards the empty site. That is counted from the solute and the vacancy in cells of their own, with every cell corrected for its strain.", "The remaining notes are on the crystal's structure and ground state.", "Only estimates put some other structures of this formula higher, so one may still be lower. They rest partly on a stored DFT result in the DFT code's r²SCAN+rVV10, shifted by a fit to the scale of the DFT code's r²SCAN, and partly on structures that a learned potential relaxed, and DFT didn't."]}, "run_times": {"this_property": ["Choice of a supercell: 6 s on 16 vCPUs (AMD EPYC).", "r²SCAN single point, 3 runs (1 atom, 24×24×24 k-mesh): 4 to 5 s each on 4 vCPUs (AMD EPYC), summing to 14 s.", "r²SCAN single point, 7 runs: from 32 s (64 atoms, 3×3×3 k-mesh, spin-polarised) to 4.6 min (63 atoms, 6×6×6 k-mesh) on 16 vCPUs (AMD EPYC), summing to 12 min.", "r²SCAN relaxation in a fixed cell, 6 runs (3×3×3 k-mesh): from 21 s (64 atoms, 4 steps) to 94 s (63 atoms, 5 steps) on 16 vCPUs (AMD EPYC), summing to 4.3 min.", "Together these used 4.4 vCPU-hours.", "Its runs, timed or not, include those on the perfect crystal, but not any shared ones behind its elements' energies and its competing phases."]}}